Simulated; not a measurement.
{"formula": "CaAgBiF6", "space_group": "P4_2nm", "property": "spin–orbit splittings at the band edges", "method": {"name": "r²SCAN with spin–orbit coupling", "program": "dft", "known_error": "In our tests on 11 semiconductors with no atom heavier than tellurium, r²SCAN's split-off energies were typically 5% under the measured ones (in Carrier and Wei, arXiv:cond-mat/0403409), while its gaps are usually too narrow, and its spin splittings have had only one test against measurement (Sakano et al., arXiv:1205.3005)."}, "notes": ["The bands, and so the gap, were made self-consistent with spin–orbit coupling, with no atom moved.", "Coordinates of k are in the reciprocal axes of the conventional cell.", "The remaining notes are on the crystal's structure and ground state.", "r²SCAN puts Cu's and Ag's filled d levels too high, so such a compound's gap is typically 1 to 2 eV too narrow, and can close.", "With spin–orbit coupling a gap in r²SCAN is usually too narrow, so it needn't be nearer the real one than the gap without."], "structure": {"cell": {"a": 5.298, "c": 11.082}, "sites": [["Ag", "2a", 0, 0, 0], ["Ca", "2a", 0, 0, 0.3338], ["Bi", "2a", 0, 0, 0.6653], ["F", "4c", 0.1846, 0.1846, 0.4969], ["F", "4c", 0.1998, 0.1998, 0.1816], ["F", "4c", 0.1999, 0.1999, 0.8156]], "relaxed_in": "r²SCAN", "starting_structure": "a calculated one from the Alexandria database"}, "values": {"r²SCAN_gap_without_the_coupling_eV": 3.74, "r²SCAN_gap_with_the_coupling_eV": 3.11, "valence_top_at": "near k = (0.29, 0.29, 0.5)", "conduction_bottom_at": "near k = (0.5, 0.08, 0.5)", "valence_spin_splitting_meV": 18, "conduction_spin_splitting_meV": 50, "conduction_spin_splitting_coefficient_α_eV_Å": 0.35}, "ground_state": {"method": "r²SCAN", "program": "dft", "energy_above_hull_meV_per_atom": 88, "magnetic_order": "none"}, "notes_on_the_results": {"notes": ["Without the coupling, neither edge is a threefold level that lies clear of the other bands, so no split-off energy is given.", "Spins at the valence edge: the band's two branches lie 18 meV apart. The edge is a valley away from the k-points at which time reversal makes them meet, so it has no linear coefficient. Of such points the band comes nearest to the edge at X, 37 meV lower, near which its branches part by 2αk, with α of 0.06 eV Å along [1 0 0], under 0.05 along [0 0 1], and next to nothing at right angles to both.", "Spins at the conduction edge: the band's two branches lie 50 meV apart. The edge lies 0.099 Å⁻¹ from R, where time reversal makes them meet, and 17 meV lower than the band there. Near R they part by 2αk, with a linear coefficient α of 0.35 eV Å along [0 1 0], 0.18 along [0 0 1], and next to nothing at right angles to both. The spins keep mostly to one axis, along [1 0 0]. Their component along it makes up 100% of their squared length, with each direction of k weighted by its splitting squared. The points that are equivalent to it, or nearly, have other axes, and over them all the share is 50%. Rashba's pattern makes up 50% of the spins' squared length, with the same weights."]}, "run_times": {"this_property": ["r²SCAN+SOC single point with band energies (18 atoms, 32 k-points, with a search for the band edges over many further k-points): 75 s on 16 vCPUs (AMD EPYC)."]}}